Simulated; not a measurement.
{"formula": "CePr3Pm2N6", "space_group": "C2/m", "property": "electric field gradients and quadrupole couplings", "method": {"name": "r²SCAN", "program": "our DFT code", "known_error": "In our tests on 74 crystals, 83 quadrupole couplings of various elements lay typically 10% from the measured ones, and within 25% four times in five, though small ones can be far off."}, "notes": ["The gradients are for atoms at rest. Vzz is the tensor's principal value of largest size. A coupling is the size of eQVzz/h, for the isotope's tabulated quadrupole moment Q (Stone, IAEA, INDC(NDS)-0833, 2021). A site's number counts its element's sites in the structure's order.", "Spin–orbit coupling is left out, which can move the gradients at and beside Ce. In our tests it moved some heavy elements' by next to nothing, and Bi's in Bi₂Se₃ by over half.", "In our tests on five metals of lanthanides with 4f in the core, each relaxed in both codes, our DFT code's and VASP's gradients at atoms other than the lanthanide and Pt differed by up to a quarter, and small ones and their asymmetries by more.", "Any hyperfine field from the 4f moments of Pr and Pm is left out.", "The remaining notes are on the crystal's structure and ground state.", "Pr and Pm are calculated as trivalent, with their 4f electrons held in the core, so those moments and levels are left out. Their PAW files are pslibrary's, regenerated with an added f projector that was set by agreement with VASP.", "r²SCAN leaves the 4f electron of trivalent Ce at the Fermi level, which can make an insulator a metal. A partly filled 4f shell has several states in r²SCAN, and a calculation can end in one that is up to 0.1 eV per atom above the lowest."], "values": {"sites": {"Ce": {"Vzz_1e21_V_per_m2": null}, "Pr1": {"Vzz_1e21_V_per_m2": null}, "Pr2": {"Vzz_1e21_V_per_m2": null}, "Pm": {"Vzz_1e21_V_per_m2": null}, "N1": {"Vzz_1e21_V_per_m2": 0.21, "asymmetry": 0.17, "Vzz_axis": "along b", "isotope": "14N", "quadrupole_coupling_size_MHz": 0.102, "highest_NQR_line_MHz": 0.081}, "N2": {"Vzz_1e21_V_per_m2": -0.16, "asymmetry": 0.5, "Vzz_axis": "at 39° to its shortest bond (to Ce)", "isotope": "14N", "quadrupole_coupling_size_MHz": 0.078, "highest_NQR_line_MHz": 0.068}}}, "structure": {"cell": {"a": 6.289, "b": 10.892, "c": 6.299, "beta": 109.43}, "sites": [["Ce", "2a", 0, 0, 0], ["Pr", "2d", 0, 0.5, 0.5], ["Pr", "4h", 0, 0.1665, 0.5], ["Pm", "4g", 0, 0.3334, 0], ["N", "4i", 0.2435, 0, 0.7607], ["N", "8j", 0.2411, 0.1615, 0.239]], "relaxed_in": "r²SCAN", "starting_structure": "a calculated one from the Alexandria database"}, "ground_state": {"method": "r²SCAN", "program": "our DFT code", "energy_above_hull_meV_per_atom": 0, "magnetic_order_without_the_4f_moments_of_Pr_and_Pm": "none"}, "notes_on_the_results": {"notes": ["In 10²¹ V/m², Vzz comes out as +1.09 (asymmetry 0.25) at Ce. That isn't given as a value, since the f shell may be partly filled, and this calculation can't be relied on for which of its orbitals are filled.", "In 10²¹ V/m², Vzz comes out as −6.87 (asymmetry 0.76) at Pr1, −4.8 (asymmetry 0.07) at Pr2 and +3.92 (asymmetry 0.01) at Pm. That isn't given as a value, since the 4f electrons are frozen as a round shell, which leaves out their own gradient.", "By Löwdin's projections, N1's p orbital along the axis of Vzz holds 1.39 electrons, and the two across it 1.39 each on average; N2's p orbital along the axis of Vzz holds 1.39 electrons, and the two across it 1.39 each on average. These counts move charge from anions to cations, so they compare only between sites with like neighbours, and to about 0.03 electron. In our tests an imbalance of under 0.2 electron followed the gradient poorly.", "The remaining notes are on the crystal's structure and ground state.", "The ground state's Fermi level lies about 0.9 eV above a gap of about 0.3 eV, with 1 electron between them for every 12 atoms."]}, "run_times": {"this_property": ["Our DFT code, r²SCAN single point with electric field gradients, 2 runs (12 atoms): 17 s (8×8×8 k-mesh) and 39 s (10×10×10 k-mesh) on 16 vCPUs (Intel Xeon).", "Our DFT code, r²SCAN single point (12 atoms, 8×8×8 k-mesh): 36 s on 16 vCPUs (Intel Xeon).", "Together these used 25 vCPU-minutes."]}}